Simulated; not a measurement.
{"material": "amorphous HfO₂", "defect": "interstitial Fe", "method": "These results are calculated by density functional theory, in the hybrid HSE06 unless a key names another functional. The film is modelled by 6 periodic cells, with no surface, which were chosen from 12 for a low energy and a wide gap. First the learned potential PET-MAD-S 1.6 quenched them from the melt at about 70 K/ps, with springs to keep hot anions from pairing. r²SCAN then aged each by keeping whichever of over 100 local disturbances lowered it, and r²SCAN+rVV10 relaxed it to zero stress. Plain r²SCAN then relaxed its atoms once more. Each site is a random hollow of a cell. The film only relaxes about the defect, and isn't melted or annealed with it, so an impurity that was there during growth may be bonded otherwise. The search can move the defect by a bond or more, and to another place at each charge. Our plane-wave PAW DFT code relaxed each charge at fixed volume and spin, first in r²SCAN (500 eV) from distorted starts and from the neighbouring charges' structures, and then in HSE06 (450 eV) from the best of those, and at some sites also from the bond that two holes make in the cell with nothing added, at Γ. Spin–orbit coupling and zero-point motion are left out. Charged cells have Kumagai and Oba's correction, and vertical levels that of Gake et al., both in our own code, with the film's dielectric constants from perturbation theory in r²SCAN, at Γ in one to three of its cells. A carrier that is trapped away from the defect gets a point charge of its own, even in a neutral cell. Where such a neutral has one pair and no spin, the defect's point charge is shifted by the dipole of the ions' moves. With a distant carrier the correction is rough, and can be off by more than the error stated below.", "known_error": "In our tests, mostly on vacancies, H and main-group guests in oxides and nitrides, a site's thermodynamic level in HSE06 moved by 0.05 eV in VASP at the same structures (root mean square), by 0.2 in a cell four times as large, and by 0.2 with 60% more starts, which moved a mean of six sites by 0.1. Most hardly moved, and a few by 1 eV or more. Those starts moved HSE06's vertical levels by 0.4 eV, and formation energies in both HSE06 and r²SCAN by 0.2, apart from two sites in Si₃N₄. Where we compared them, HSE06's gaps of such cells lay from about 1.5 eV under measured ones (SiO₂ and AlN) to about 1 over (Nb₂O₅), so whether a level near an edge is in a real film's gap isn't settled.", "check_against_measurements": "In HSE06, eleven vertical levels in amorphous oxides were 0.9 eV from measured absorption, photoemission and detrapping energies (root mean square), which misses our bar of 0.6, though an absorption also has the attraction that these leave out. The error in a change was 1.2 eV, against 2.1 for predicting none. HSE06's thermodynamic levels in two silicate glasses failed against redox potentials in melts: under 80% of pairs were in order, and changes were worse than predicting none. A melt compensates each charge and these cells don't, and the errors follow the defect's charge, by about 1 eV for each unit.", "definitions": "A level is the Fermi level at which two relaxed charges are equal in energy, whatever barrier lies between them. A vertical level keeps the atoms of its first charge, and has no attraction between electron and hole. Each method's edges are its own highest filled and lowest empty levels of the same cell with nothing added. They can be tail states, and they and the film's own traps can lie on the miscoordinated atoms that a fast quench leaves. U is the level at which a charge gains an electron less that at which it loses one. It is given only at sites where every carrier is on or beside the defect, and the spin on the Fe changes in both steps with no bond between anions made or broken, so its mean needn't be the difference of the mean levels. A carrier counts as spread if under about half of it lies in a sphere of 15 atoms' volume. So small a cell can't hold a shallow, hydrogen-like state. A state with no unpaired electron is spin-restricted. Each method has its own state of each charge, which is the lowest that it found before any correction, except that one with a spread carrier has to be 0.7 eV lower to count, and one with a carrier trapped elsewhere 0.5 eV. Charges that weren't tried can be lower, as the film itself can trap further carriers. A bond is any contact within 0.45 Å of the covalent radii's sum that no third atom bridges at over 80°. But two cations, or two anions, that have two N or O neighbours in common count as bonded only if they share a filled orbital near the gap. Formation energies have the Fermi level at the method's own valence edge, and exchange atoms with bcc Fe. They leave out what the glass itself gained, where undoing the defect shows a gain. If the Fe held all the change, its formal valence would be the charge.", "charges_tried": ["+4", "+3", "+2", "+1", "0"], "sites": 5, "further_sites_left_out_as_their_cells_began_to_crystallise_in_the_search": ["site 2 of 6"], "levels": [{"charges": "+4/+3", "above_valence_edge_in_hse06_ev": {"mean": 0.59, "standard_deviation": 0.46, "sites": 5}, "below_conduction_edge_in_hse06_ev": {"mean": 5.06, "standard_deviation": 0.46, "sites": 5}, "above_valence_edge_by_site_in_hse06_ev": [1.38, 0.6, 0.24, 0.39, 0.35], "above_valence_edge_where_all_carriers_are_on_or_beside_the_defect_in_hse06_ev": {"mean": 0.32, "standard_deviation": 0.08, "sites": 3}, "above_valence_edge_in_r2scan_ev": {"mean": 0.1, "standard_deviation": 0.2, "sites": 5}, "notes_on_hse06": ["At 2 of the 5 sites a carrier lies mainly on the film's atoms beyond the defect's first neighbours at charge +4, in a trap that the film has anyway or that the defect made."]}, {"charges": "+3/+2", "above_valence_edge_in_hse06_ev": {"mean": 1.94, "standard_deviation": 0.29, "sites": 5}, "below_conduction_edge_in_hse06_ev": {"mean": 3.71, "standard_deviation": 0.32, "sites": 5}, "above_valence_edge_by_site_in_hse06_ev": [1.82, 1.54, 1.93, 2.27, 2.16], "above_valence_edge_in_r2scan_ev": {"mean": 1.42, "standard_deviation": 0.25, "sites": 5}}, {"charges": "+2/+1", "above_valence_edge_in_hse06_ev": {"mean": 3.98, "standard_deviation": 0.19, "sites": 5}, "below_conduction_edge_in_hse06_ev": {"mean": 1.68, "standard_deviation": 0.21, "sites": 5}, "above_valence_edge_by_site_in_hse06_ev": [4.0, 3.93, 3.78, 3.89, 4.29], "above_valence_edge_in_r2scan_ev": {"mean": 2.91, "standard_deviation": 0.17, "sites": 5}}, {"charges": "+1/0", "above_valence_edge_in_hse06_ev": {"mean": 4.74, "standard_deviation": 0.27, "sites": 5}, "below_conduction_edge_in_hse06_ev": {"mean": 0.91, "standard_deviation": 0.29, "sites": 5}, "above_valence_edge_by_site_in_hse06_ev": [4.9, 4.92, 4.74, 4.28, 4.87], "above_valence_edge_where_all_carriers_are_on_or_beside_the_defect_in_hse06_ev": {"mean": 4.71, "standard_deviation": 0.3, "sites": 4}, "above_valence_edge_in_r2scan_ev": {"mean": 3.76, "standard_deviation": 0.27, "sites": 5}, "notes_on_hse06": ["At 1 of the 5 sites a carrier lies mainly on the film's atoms beyond the defect's first neighbours at charge 0, in a trap that the film has anyway or that the defect made."]}], "vertical_levels": [{"from_charge": "+4", "to_charge": "+3", "above_valence_edge_in_hse06_ev": {"mean": 1.8, "standard_deviation": 0.23, "sites": 3}, "below_conduction_edge_in_hse06_ev": {"mean": 3.83, "standard_deviation": 0.15, "sites": 3}, "above_valence_edge_by_site_in_hse06_ev": [null, null, 1.6, 2.05, 1.74], "notes_on_hse06": ["At 2 of the 5 sites there is no value, as a carrier lay away from the defect, the orbital nearest the gap wasn't the defect's, the changed state wasn't found on it, or a calculation failed. Any mean leaves such sites out."]}, {"from_charge": "+3", "to_charge": "+4", "above_valence_edge_in_hse06_ev": {"mean": -0.8, "sites": 1}, "below_conduction_edge_in_hse06_ev": {"mean": 6.35, "sites": 1}, "above_valence_edge_by_site_in_hse06_ev": [null, null, -0.8, null, null], "notes_on_hse06": ["At 4 of the 5 sites there is no value, as a carrier lay away from the defect, the orbital nearest the gap wasn't the defect's, the changed state wasn't found on it, or a calculation failed. Any mean leaves such sites out.", "At 1 of the 5 sites it lies within the valence band."]}, {"from_charge": "+3", "to_charge": "+2", "above_valence_edge_in_hse06_ev": {"mean": 3.19, "standard_deviation": 0.43, "sites": 5}, "below_conduction_edge_in_hse06_ev": {"mean": 2.46, "standard_deviation": 0.45, "sites": 5}, "above_valence_edge_by_site_in_hse06_ev": [2.91, 2.66, 3.31, 3.77, 3.31]}, {"from_charge": "+2", "to_charge": "+3", "above_valence_edge_in_hse06_ev": {"mean": 0.72, "standard_deviation": 0.23, "sites": 5}, "below_conduction_edge_in_hse06_ev": {"mean": 4.93, "standard_deviation": 0.26, "sites": 5}, "above_valence_edge_by_site_in_hse06_ev": [0.78, 0.42, 0.53, 0.89, 0.97]}, {"from_charge": "+2", "to_charge": "+1", "above_valence_edge_in_hse06_ev": {"mean": 5.0, "standard_deviation": 0.1, "sites": 4}, "below_conduction_edge_in_hse06_ev": {"mean": 0.66, "standard_deviation": 0.12, "sites": 4}, "above_valence_edge_by_site_in_hse06_ev": [5.0, 4.91, 4.94, 5.15, null], "notes_on_hse06": ["At 1 of the 5 sites there is no value, as a carrier lay away from the defect, the orbital nearest the gap wasn't the defect's, the changed state wasn't found on it, or a calculation failed. Any mean leaves such sites out."]}, {"from_charge": "+1", "to_charge": "+2", "above_valence_edge_in_hse06_ev": {"mean": 2.64, "standard_deviation": 0.25, "sites": 5}, "below_conduction_edge_in_hse06_ev": {"mean": 3.01, "standard_deviation": 0.28, "sites": 5}, "above_valence_edge_by_site_in_hse06_ev": [2.9, 2.59, 2.49, 2.34, 2.89]}, {"from_charge": "+1", "to_charge": "0", "above_valence_edge_in_hse06_ev": {"mean": 5.14, "sites": 1}, "below_conduction_edge_in_hse06_ev": {"mean": 0.58, "sites": 1}, "above_valence_edge_by_site_in_hse06_ev": [null, null, null, 5.14, null], "notes_on_hse06": ["At 4 of the 5 sites there is no value, as a carrier lay away from the defect, the orbital nearest the gap wasn't the defect's, the changed state wasn't found on it, or a calculation failed. Any mean leaves such sites out."]}, {"from_charge": "0", "to_charge": "+1", "above_valence_edge_in_hse06_ev": {"mean": 3.57, "standard_deviation": 0.32, "sites": 4}, "below_conduction_edge_in_hse06_ev": {"mean": 2.09, "standard_deviation": 0.32, "sites": 4}, "above_valence_edge_by_site_in_hse06_ev": [3.25, 3.9, 3.78, 3.36, null], "notes_on_hse06": ["At 1 of the 5 sites there is no value, as a carrier lay away from the defect, the orbital nearest the gap wasn't the defect's, the changed state wasn't found on it, or a calculation failed. Any mean leaves such sites out."]}], "u_by_charge_in_hse06_ev": {"+3": {"mean": 1.8, "standard_deviation": 0.09, "sites": 3}, "+2": {"mean": 2.04, "standard_deviation": 0.3, "sites": 5}, "+1": {"mean": 0.81, "standard_deviation": 0.28, "sites": 4}}, "states_in_hse06": [{"charge": "+4", "sites_by_where_its_carriers_lie": {"on or beside the defect": 3, "some trapped elsewhere in the film": 2}, "sites_where_it_is_the_lowest_of_the_charges_tried_somewhere_in_the_gap": 5, "sites_by_unpaired_electrons": {"4": 4, "6": 1}, "sites_by_element_with_most_spin": {"Fe": 5}, "sites_with_a_new_bond_between_anions": {"O–O": 1}, "the_guests_spin_and_bonds_are_of": "the 3 of these sites with no carrier elsewhere", "spin_on_the_added_Fe_where_the_state_has_unpaired_electrons": {"mean": 3.47, "standard_deviation": 0.05, "sites": 3}, "bonds_of_the_added_Fe": {"O": {"mean_number": 5.3, "mean_length_angstrom": 1.9}}, "formation_energy_in_r2scan_ev": {"mean": -5.18, "standard_deviation": 0.86, "sites": 5}}, {"charge": "+3", "sites_by_where_its_carriers_lie": {"on or beside the defect": 5}, "sites_where_it_is_the_lowest_of_the_charges_tried_somewhere_in_the_gap": 5, "sites_by_unpaired_electrons": {"5": 5}, "sites_by_element_with_most_spin": {"Fe": 5}, "spin_on_the_added_Fe_where_the_state_has_unpaired_electrons": {"mean": 4.21, "standard_deviation": 0.04, "sites": 5}, "bonds_of_the_added_Fe": {"O": {"mean_number": 5.0, "mean_length_angstrom": 1.99}}, "formation_energy_in_r2scan_ev": {"mean": -5.09, "standard_deviation": 0.7, "sites": 5}}, {"charge": "+2", "sites_by_where_its_carriers_lie": {"on or beside the defect": 5}, "sites_where_it_is_the_lowest_of_the_charges_tried_somewhere_in_the_gap": 5, "sites_by_unpaired_electrons": {"4": 5}, "sites_by_element_with_most_spin": {"Fe": 5}, "spin_on_the_added_Fe_where_the_state_has_unpaired_electrons": {"mean": 3.66, "standard_deviation": 0.05, "sites": 5}, "bonds_of_the_added_Fe": {"O": {"mean_number": 4.8, "mean_length_angstrom": 2.07}}, "formation_energy_in_r2scan_ev": {"mean": -3.67, "standard_deviation": 0.52, "sites": 5}}, {"charge": "+1", "sites_by_where_its_carriers_lie": {"on or beside the defect": 5}, "sites_where_it_is_the_lowest_of_the_charges_tried_somewhere_in_the_gap": 5, "sites_by_unpaired_electrons": {"3": 5}, "sites_by_element_with_most_spin": {"Fe": 5}, "spin_on_the_added_Fe_where_the_state_has_unpaired_electrons": {"mean": 3.03, "standard_deviation": 0.05, "sites": 5}, "bonds_of_the_added_Fe": {"O": {"mean_number": 4.0, "mean_length_angstrom": 2.09}, "Hf": {"mean_number": 0.2, "mean_length_angstrom": 2.81}}, "formation_energy_in_r2scan_ev": {"mean": -0.75, "standard_deviation": 0.38, "sites": 5}}, {"charge": "0", "sites_by_where_its_carriers_lie": {"on or beside the defect": 4, "some trapped elsewhere in the film": 1}, "sites_where_it_is_the_lowest_of_the_charges_tried_somewhere_in_the_gap": 5, "sites_by_unpaired_electrons": {"2": 4, "4": 1}, "sites_by_element_with_most_spin": {"Fe": 5}, "the_guests_spin_and_bonds_are_of": "the 4 of these sites with no carrier elsewhere", "spin_on_the_added_Fe_where_the_state_has_unpaired_electrons": {"mean": 2.59, "standard_deviation": 0.21, "sites": 4}, "bonds_of_the_added_Fe": {"O": {"mean_number": 4.0, "mean_length_angstrom": 2.11}, "Hf": {"mean_number": 0.5, "mean_length_angstrom": 2.69}}, "formation_energy_in_r2scan_ev": {"mean": 3.0, "standard_deviation": 0.28, "sites": 5}}], "film": {"cells": 6, "atoms_in_a_cell": {"Hf": 36, "O": 72}, "atoms_of_all_its_cells_by_number_of_bonds_in_r2scan": {"Hf": {"5": 4, "6": 77, "7": 113, "8": 20, "9": 2}, "O": {"2": 9, "3": 265, "4": 152, "5": 6}}, "density_in_r2scan_rvv10_g_per_cm3": 9.64, "static_dielectric_constant_in_r2scan": 19.14, "electronic_dielectric_constant_in_r2scan": 4.52, "gap_in_hse06_ev": 5.62, "gap_in_r2scan_ev": 4.49, "cells_found_to_trap_one_hole_stably_with_nothing_added_in_hse06": "6 of 6", "level_of_that_hole_above_valence_edge_in_hse06_ev": {"mean": 1.0, "standard_deviation": 0.14, "sites": 6}, "cells_found_to_trap_one_electron_stably_with_nothing_added_in_hse06": "5 of 5", "level_of_that_electron_above_valence_edge_in_hse06_ev": {"mean": 5.04, "standard_deviation": 0.13, "sites": 5}}, "run_times": ["a batch of r²SCAN relaxations in our DFT code, 224 runs (108 to 109 atoms): 16 to 1,079 s each on 16 vCPUs (AMD EPYC, Intel Xeon).", "a batch of HSE06 relaxations in our DFT code, 47 runs (108 to 109 atoms): 55 to 1,747 s each on 16 vCPUs (AMD EPYC).", "a batch of HSE06 single points in our DFT code, 6 runs (109 atoms): 609 to 1,156 s each on 16 vCPUs (AMD EPYC).", "a further HSE06 relaxation in our DFT code, 3 runs (109 atoms): 694 to 1,209 s each on 16 vCPUs (Intel Xeon).", "a further r²SCAN relaxation in our DFT code (109 atoms): 129 s on 16 vCPUs (Intel Xeon)."]}